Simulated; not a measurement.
{"formula": "AuV2Te6", "space_group": "C2/m", "property": "orbital make-up of the electronic states", "method": {"name": "r²SCAN+rVV10, with Löwdin's projections of the states", "program": "our DFT code", "known_error": "In our tests on 61 crystals, our DFT code and VASP agreed within 0.05 eV on a centre and 1 point on a share nine times in ten, but another choice of orbitals often changes a share by 10 to 60% of itself, and typically moves a centre by 0.1 eV, or by 0.3 for an early metal's d and 0.7 for a metal's p."}, "notes": ["Our DFT code projects the states on free atoms' orbitals, made orthogonal by Löwdin's method, and our own script averages over energy, so counts and shares are approximate.", "A shell's centre is the mean energy of the middle 80% of its filled states, over all its element's atoms, and its marks are the means around their 10% and 90% points. Its count includes its share of the bonds, so a formally empty shell has one too.", "Energies are from the Fermi level, and states are counted down to −12 eV, or −17 for V 3d, Te 5s and Te 5p. A shell may have gaps between its marks, so its centre is a mean and needn't be a level. Weight in a distant band can pull a mark far out, and the centre too.", "Densities of states are of both spins, and are converged to about 5%, except beside narrow peaks and in dips. Those at the Fermi level are averaged over about 0.1 eV, so beside a steep edge they take in its tail.", "The rest of the states lies in shells that aren't named, such as most elements' outer s, or in no orbital, as between the atoms. Most metals' empty p shells aren't projected on, so their neighbours' counts and shares take in part of that weight.", "These states are calculated without spin–orbit coupling, which would split Au 5d and Te 5p.", "The remaining notes are on the crystal's structure and ground state.", "r²SCAN+rVV10 can give a metal moments that are too large, or that the real one lacks, and can choose the wrong order."], "values": {"filled_shells": {"Au 5d": {"electrons_per_atom": 9.6, "centre_eV": -4.24, "lower_mark_eV": -5.4, "upper_mark_eV": -2.6}, "V 3d": {"electrons_per_atom": 3.9, "centre_eV": -1.37, "lower_mark_eV": -3.9, "upper_mark_eV": -0.2}, "Te 5s": {"electrons_per_atom": 1.9, "centre_eV": -11.18, "lower_mark_eV": -12.6, "upper_mark_eV": -7.4}, "Te 5p": {"electrons_per_atom": 4.3, "centre_eV": -2.83, "lower_mark_eV": -5.4, "upper_mark_eV": -0.8}}, "states_at_the_fermi_level_per_eV_per_atom": 0.39, "mean_states_per_eV_per_atom_in_ranges_from_the_fermi_level": {"−1.5 to 0 eV": 0.83, "−0.3 to 0 eV": 0.74, "0 to 0.3 eV": 0.26, "0 to 1.5 eV": 0.43}, "shares_at_the_fermi_level_percent": {"V 3d": 47, "Te 5p": 45, "Te 5s": 2, "Au 5d": 2, "the rest": 3}, "states_at_the_fermi_level_per_eV_per_atom_of_its_element": {"Au 5d": 0.074, "V 3d": 0.83, "Te 5s": 0.014, "Te 5p": 0.26}}, "structure": {"cell": {"a": 13.408, "b": 3.95, "c": 9.075, "beta": 97.59}, "sites": [["Au", "2a", 0, 0, 0], ["V", "4i", 0.2991, 0, 0.642], ["Te", "4i", 0.0569, 0, 0.2906], ["Te", "4i", 0.322, 0, 0.9512], ["Te", "4i", 0.3412, 0, 0.3666]], "relaxed_in": "r²SCAN+rVV10", "starting_structure": "a calculated one from the Alexandria database"}, "ground_state": {"method": "r²SCAN+rVV10", "program": "our DFT code", "energy_above_hull_meV_per_atom": 62, "magnetic_order": "antiferromagnetic"}, "notes_on_the_results": {"notes": ["Within 1.5 eV of the Fermi level the density of states, per eV and atom and averaged over about 0.1 eV, is highest (1.00) at the lower end of that range. Within 1.5 eV of the Fermi level it is lowest (0.16) at +0.45 eV."]}, "run_times": {"this_property": ["Our DFT code, r²SCAN+rVV10 single point with density of states (18 atoms, 243 k-points, 1,156-point k-mesh for the density of states, spin-polarised): 3.8 min on 16 vCPUs (AMD EPYC)."]}}